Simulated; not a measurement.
{"formula": "Ba2SrIn3", "space_group": "Cmmm", "property": "electric field gradients and quadrupole couplings", "method": {"name": "r²SCAN", "program": "dft", "known_error": "In our tests on 74 crystals, 83 quadrupole couplings of various elements lay typically 10% from the measured ones, and within 25% four times in five, though small ones can be far off."}, "notes": ["The gradients are for atoms at rest. Vzz is the tensor's principal value of largest size. A coupling is the size of eQVzz/h, for the isotope's tabulated quadrupole moment Q (Stone, IAEA, INDC(NDS)-0833, 2021). A site's number counts its element's sites in the structure's order.", "Spin–orbit coupling is left out, which can move the gradients at and beside In. In our tests it moved some heavy elements' by next to nothing, and Bi's in Bi₂Se₃ by over half."], "caution": "Some of these results are doubtful; see the notes after them.", "values": {"sites": {"Ba1": {"Vzz_1e21_V_per_m2": -2.31, "asymmetry": 0.85, "isotope": "137Ba", "quadrupole_coupling_size_MHz": 13.2, "highest_NQR_line_MHz": 7.35}, "Ba2": {"Vzz_1e21_V_per_m2": 4.05, "asymmetry": 0.12, "isotope": "137Ba", "quadrupole_coupling_size_MHz": 23.1, "highest_NQR_line_MHz": 11.6}, "Ba3": {"Vzz_1e21_V_per_m2": -3.8, "asymmetry": 0.26, "isotope": "137Ba", "quadrupole_coupling_size_MHz": 21.7, "highest_NQR_line_MHz": 11.0}, "Sr": {"Vzz_1e21_V_per_m2": 1.81, "asymmetry": 0.15, "isotope": "87Sr", "quadrupole_coupling_size_MHz": 13.4, "highest_NQR_line_MHz": 2.23}, "In1": {"Vzz_1e21_V_per_m2": 2.06, "asymmetry": 0.1, "Vzz_axis": "along a", "isotope": "115In", "quadrupole_coupling_size_MHz": 38.4, "highest_NQR_line_MHz": 6.4}, "In2": {"Vzz_1e21_V_per_m2": -1.22, "asymmetry": 0.86, "Vzz_axis": "at 45° to its shortest bond (to Sr)", "isotope": "115In", "quadrupole_coupling_size_MHz": 22.8, "highest_NQR_line_MHz": 3.57}}}, "structure": {"cell": {"a": 5.939, "b": 17.902, "c": 8.339}, "sites": [["Ba", "2a", 0, 0, 0], ["Ba", "2d", 0, 0, 0.5], ["Ba", "4i", 0, 0.3357, 0], ["Sr", "4j", 0, 0.3344, 0.5], ["In", "4l", 0, 0.5, 0.2699], ["In", "8n", 0, 0.1722, 0.2763]], "relaxed_in": "r²SCAN", "starting_structure": "a calculated one from the Alexandria database"}, "ground_state": {"method": "r²SCAN", "program": "dft", "energy_above_hull_meV_per_atom": 44, "magnetic_order": "none"}, "notes_on_the_results": {"notes": ["At In1, a coarser mesh of k-points changes the gradient by 6%.", "At In2, a coarser mesh of k-points changes the gradient by 5%.", "By Löwdin's projections, In1's p orbital along the axis of Vzz holds 0.65 electrons, and the two across it 0.70 each on average; In2's p orbital along the axis of Vzz holds 0.69 electrons, and the two across it 0.68 each on average. These counts move charge from anions to cations, so they compare only between sites with like neighbours, and to about 0.03 electron. In our tests an imbalance of under 0.2 electron followed the gradient poorly.", "At Ba1, Ba2, Ba3 and Sr, a coarser mesh of k-points may change the gradient by up to a quarter, or by 0.04 × 10²¹ V/m² where it is small.", "Where the asymmetry is near 1, Vzz's sign and axis say little."]}, "run_times": {"this_property": ["r²SCAN single point with electric field gradients, 2 runs (12 atoms): 12 s (192 k-points) and 23 s (432 k-points) on 16 vCPUs (Intel Xeon).", "r²SCAN single point (12 atoms, 192 k-points): 13 s on 16 vCPUs (AMD EPYC).", "Together these used 13 vCPU-minutes."]}}